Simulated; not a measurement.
{"series": "Permittivity and gap: rutile TiO₂, as a (hkl) film at +0.5% biaxial strain", "what_changes": "the film's plane", "about": "These values are gathered from the members' own records, and the series may have further members that aren't given here. A pair of members is compared in the methods that have both. The methods disagree on it if two put it in opposite orders, each by more than any stated margin, and it's otherwise too close to tell if one is within that margin. Signs are counted likewise. A percentage is null where the mean size is within the margin. Agreement between methods doesn't show that they're right.", "quantities": [{"quantity": "1000 over the static permittivity normal to the film", "methods_and_checks": ["DFT in VASP at 0 K, in small ordered cells, from structures that the learned potential PET-MAD proposed. Each functional has its own relaxations. A ferroelectric cell's permittivity is that of one frozen domain. So a dopant or strain that makes it more polar can lower it here, and yet raise it at room temperature, by bringing the Curie point nearer. No such permittivity has a check against measurements. Of the checks against measurements that bear on such cells, r²SCAN+rVV10 passed 1 and missed 3, as the members' records say. Undoped rutile TiO₂ is much too soft here. Its permittivity in r²SCAN+rVV10 is about 270 along a and 440 along c, against a measured 90 and 167 at room temperature, and 115 and 251 at 4 K (Samara and Peercy). So it probably turns polar too readily with strain or dopants. In PBEsol even the stress-free crystal distorts, by its vibration at (½, ½, ¼), which the real one doesn't."], "members": [{"member": "(001)", "note": "Its own record lists a doubt.", "r²SCAN+rVV10": 2.0, "PBEsol": 1.5, "LDA": 2.5}, {"member": "(100)", "note": "Its own record lists a doubt.", "r²SCAN+rVV10": 3.3, "PBEsol": 4.0, "LDA": 4.8}, {"member": "(101)", "note": "Its own record lists a doubt.", "r²SCAN+rVV10": 2.3, "PBEsol": 1.8, "LDA": 3.0}, {"member": "(110)", "note": "Its own record lists a doubt.", "r²SCAN+rVV10": 4.7, "PBEsol": 3.5, "LDA": 5.9}, {"member": "(111)", "note": "Its own record lists a doubt.", "r²SCAN+rVV10": 2.8, "PBEsol": 2.1, "LDA": 3.3}], "agreement": {"margin": 0.3, "all methods": {"on_each_member's_sign": {"agree": 5, "disagree": 0}, "on_each_pair's_order": {"agree": 7, "disagree": 1, "too_close_to_tell": 2}}, "PBEsol against r²SCAN+rVV10": {"on_each_member's_sign": {"agree": 5, "disagree": 0}, "on_each_pair's_order": {"agree": 7, "disagree": 1, "too_close_to_tell": 2}, "mean_difference": -0.44, "mean_absolute_difference_as_percent_of_the_mean_size": 23.8, "mean_absolute_difference_in_changes_between_members_as_percent_of_their_mean_size": 62.5}, "LDA against r²SCAN+rVV10": {"on_each_member's_sign": {"agree": 5, "disagree": 0}, "on_each_pair's_order": {"agree": 8, "disagree": 0, "too_close_to_tell": 2}, "mean_difference": 0.88, "mean_absolute_difference_as_percent_of_the_mean_size": 29.1, "mean_absolute_difference_in_changes_between_members_as_percent_of_their_mean_size": 42.2}}}, {"quantity": "1000 over the mean static permittivity", "methods_and_checks": ["DFT in VASP at 0 K, in small ordered cells, from structures that the learned potential PET-MAD proposed. Each functional has its own relaxations. A ferroelectric cell's permittivity is that of one frozen domain. So a dopant or strain that makes it more polar can lower it here, and yet raise it at room temperature, by bringing the Curie point nearer. No such permittivity has a check against measurements. Of the checks against measurements that bear on such cells, r²SCAN+rVV10 passed 1 and missed 3, as the members' records say. Undoped rutile TiO₂ is much too soft here. Its permittivity in r²SCAN+rVV10 is about 270 along a and 440 along c, against a measured 90 and 167 at room temperature, and 115 and 251 at 4 K (Samara and Peercy). So it probably turns polar too readily with strain or dopants. In PBEsol even the stress-free crystal distorts, by its vibration at (½, ½, ¼), which the real one doesn't."], "members": [{"member": "(001)", "note": "Its own record lists a doubt.", "r²SCAN+rVV10": 2.7, "PBEsol": 2.6, "LDA": 3.5}, {"member": "(100)", "note": "Its own record lists a doubt.", "r²SCAN+rVV10": 2.2, "PBEsol": 1.7, "LDA": 3.3}, {"member": "(101)", "note": "Its own record lists a doubt.", "r²SCAN+rVV10": 2.4, "PBEsol": 2.4, "LDA": 3.3}, {"member": "(110)", "note": "Its own record lists a doubt.", "r²SCAN+rVV10": 3.0, "PBEsol": 1.8, "LDA": 2.9}, {"member": "(111)", "note": "Its own record lists a doubt.", "r²SCAN+rVV10": 2.8, "PBEsol": 2.3, "LDA": 3.2}], "agreement": {"margin": 0.3, "all methods": {"on_each_member's_sign": {"agree": 5, "disagree": 0}, "on_each_pair's_order": {"agree": 0, "disagree": 2, "too_close_to_tell": 8}}, "PBEsol against r²SCAN+rVV10": {"on_each_member's_sign": {"agree": 5, "disagree": 0}, "on_each_pair's_order": {"agree": 2, "disagree": 1, "too_close_to_tell": 7}, "mean_difference": -0.46, "mean_absolute_difference_as_percent_of_the_mean_size": 17.6, "mean_absolute_difference_in_changes_between_members_as_percent_of_their_mean_size": 140.0}, "LDA against r²SCAN+rVV10": {"on_each_member's_sign": {"agree": 5, "disagree": 0}, "on_each_pair's_order": {"agree": 0, "disagree": 2, "too_close_to_tell": 8}, "mean_difference": 0.62, "mean_absolute_difference_as_percent_of_the_mean_size": 25.2, "mean_absolute_difference_in_changes_between_members_as_percent_of_their_mean_size": 145.0}}}, {"quantity": "the permittivity between fields of ±1 MV/cm normal to the film", "methods_and_checks": ["DFT in VASP at 0 K, in small ordered cells, from structures that the learned potential PET-MAD proposed. Each functional has its own relaxations. Of the checks against measurements that bear on such cells, r²SCAN+rVV10 passed none and missed 1, as the members' records say."], "members": [{"member": "(001)", "note": "Its own record lists a doubt.", "r²SCAN+rVV10": 335.0, "PBEsol": 447.0, "LDA": 298.0}, {"member": "(100)", "note": "Its own record lists a doubt.", "r²SCAN+rVV10": 222.0, "PBEsol": 278.0, "LDA": 184.0}, {"member": "(101)", "note": "Its own record lists a doubt.", "r²SCAN+rVV10": 291.0, "PBEsol": 386.0, "LDA": 255.0}, {"member": "(110)", "note": "Its own record lists a doubt.", "r²SCAN+rVV10": 171.0, "PBEsol": 195.0, "LDA": 149.0}, {"member": "(111)", "note": "Its own record lists a doubt.", "r²SCAN+rVV10": 267.0, "PBEsol": 349.0, "LDA": 232.0}], "agreement": {"margin": 8.9, "all methods": {"on_each_member's_sign": {"agree": 5, "disagree": 0}, "on_each_pair's_order": {"agree": 10, "disagree": 0}}, "PBEsol against r²SCAN+rVV10": {"on_each_member's_sign": {"agree": 5, "disagree": 0}, "on_each_pair's_order": {"agree": 10, "disagree": 0}, "mean_difference": 73.8, "mean_absolute_difference_as_percent_of_the_mean_size": 28.7, "mean_absolute_difference_in_changes_between_members_as_percent_of_their_mean_size": 54.2}, "LDA against r²SCAN+rVV10": {"on_each_member's_sign": {"agree": 5, "disagree": 0}, "on_each_pair's_order": {"agree": 10, "disagree": 0}, "mean_difference": -33.6, "mean_absolute_difference_as_percent_of_the_mean_size": 13.1, "mean_absolute_difference_in_changes_between_members_as_percent_of_their_mean_size": 8.6}}}, {"quantity": "the gap, in eV", "methods_and_checks": ["DFT in VASP at 0 K, in small ordered cells, from structures that the learned potential PET-MAD proposed. Each functional has its own relaxations, but for the hybrids and any G₀W₀, which are on the r²SCAN+rVV10 structures. Of the checks against measurements that bear on such cells, HSE06 passed 1 and missed none, as the members' records say."], "members": [{"member": "(001)", "note": "Its own record lists a doubt.", "r²SCAN+rVV10": 2.22, "PBEsol": 1.89, "LDA": 1.84, "HSE06": 3.4, "dielectric-dependent hybrid": 3.02}, {"member": "(100)", "note": "Its own record lists a doubt.", "r²SCAN+rVV10": 2.2, "PBEsol": 1.87, "LDA": 1.84, "HSE06": 3.4, "dielectric-dependent hybrid": 2.99}, {"member": "(101)", "note": "Its own record lists a doubt.", "r²SCAN+rVV10": 2.21, "PBEsol": 1.88, "LDA": 1.84, "HSE06": 3.4, "dielectric-dependent hybrid": 3.0}, {"member": "(110)", "note": "Its own record lists a doubt.", "r²SCAN+rVV10": 2.21, "PBEsol": 1.87, "LDA": 1.83, "HSE06": 3.41, "dielectric-dependent hybrid": 3.01}, {"member": "(111)", "note": "Its own record lists a doubt.", "r²SCAN+rVV10": 2.21, "PBEsol": 1.88, "LDA": 1.84, "HSE06": 3.4, "dielectric-dependent hybrid": 3.01}], "agreement": {"margin": 0.02, "all methods": {"on_each_member's_sign": {"agree": 5, "disagree": 0}, "on_each_pair's_order": {"agree": 0, "disagree": 0, "too_close_to_tell": 10}}, "PBEsol against r²SCAN+rVV10": {"on_each_member's_sign": {"agree": 5, "disagree": 0}, "on_each_pair's_order": {"agree": 0, "disagree": 0, "too_close_to_tell": 10}, "mean_difference": -0.332, "mean_absolute_difference_as_percent_of_the_mean_size": 15.0, "mean_absolute_difference_in_changes_between_members_as_percent_of_their_mean_size": null}, "LDA against r²SCAN+rVV10": {"on_each_member's_sign": {"agree": 5, "disagree": 0}, "on_each_pair's_order": {"agree": 0, "disagree": 0, "too_close_to_tell": 10}, "mean_difference": -0.372, "mean_absolute_difference_as_percent_of_the_mean_size": 16.8, "mean_absolute_difference_in_changes_between_members_as_percent_of_their_mean_size": null}, "HSE06 against r²SCAN+rVV10": {"on_each_member's_sign": {"agree": 5, "disagree": 0}, "on_each_pair's_order": {"agree": 0, "disagree": 0, "too_close_to_tell": 10}, "mean_difference": 1.19, "mean_absolute_difference_as_percent_of_the_mean_size": 53.9, "mean_absolute_difference_in_changes_between_members_as_percent_of_their_mean_size": null}, "dielectric-dependent hybrid against r²SCAN+rVV10": {"on_each_member's_sign": {"agree": 5, "disagree": 0}, "on_each_pair's_order": {"agree": 0, "disagree": 0, "too_close_to_tell": 10}, "mean_difference": 0.796, "mean_absolute_difference_as_percent_of_the_mean_size": 36.0, "mean_absolute_difference_in_changes_between_members_as_percent_of_their_mean_size": null}}}]}